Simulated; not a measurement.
{"fragment": "Co(CO)3(NO)", "formula": "CoC3NO4", "covered_by": "Co*, 3 in the cell, or 2.7 a nm²", "face": "CoSi₂(111)", "about": "Part of a network of reactions for the thermal atomic layer deposition of CoSi2 on itself. The slab was cut from the crystal at rev-vdW-DF2's lattice (a = 5.349 Å), and is 10.7 Å thick, with its lowest 50% of atoms held and Si outermost. In rev-vdW-DF2 it had the lowest surface energy of 18 endings of 9 low-index faces that aren't polar, each in its smallest cell, at chemical potentials midway between those of the film's equilibria with its two neighbouring solids. In rev-vdW-DF2's tests of this slab with Cl, CO and an adatom, a finer k-mesh than the energies' moved an energy of adsorption by up to 0.02 eV (1.6%), a wider cell (where the site was the same) by 0.01 eV (1.2%), and more held layers by 0.09 eV (7.5%), where the percentages are of those energies' mean size.", "method": "Plane-wave PAW DFT in our DFT code. rev-vdW-DF2 made the structures and vibrations, from starts that learned potentials proposed, and r²SCAN+rVV10, optB88-vdW and RPBE are single points on those structures. optB88-vdW is close kin to rev-vdW-DF2, so their agreement shows little. RPBE has no dispersion, so it binds large fragments too weakly, to the slab and to each other. A star marks what is adsorbed. Energies are electronic, with no zero-point energy unless they say so. PET-MAD ran with D3 dispersion. The slab is Co36Si72, with its lowest 54 atoms held, in a cell of 1.12 nm² by 30 Å, with a dipole correction. Its k-mesh is 2×2 shifted for structures and 3×3 shifted for energies, which are extrapolated from a Gaussian smearing of 0.2 eV. Each energy had a search for lower electronic states. rev-vdW-DF2's also tested for a magnet, and the other methods have spin only where it found one. But r²SCAN+rVV10, which favours magnets, was tried with spin on this layer in any case. In a bond or a structure the slab's atoms are marked (s) and the layer's (l), and z is from the slab's highest atom under the layer alone. Atoms count as bonded within 1.22 times the sum of their covalent radii plus 0.1 Å, and hollows of different stacking aren't told apart. Wavenumbers are with the slab held still, so by the reduced mass the stretch of a bond to one of its atoms is too low, by up to about half where that atom is much the lighter. The layer is held still too, so the stretch of a heavy atom's bond to one of its light atoms can be several times too low. The layer serves as the surface. Its atoms stay near their places in the lowest arrangement found in which all touch the slab, and none of the slab's moves by over about 1.8 Å. Each energy is taken against that layer alone. Whatever the equation names is added to the whole layer. Whether such a layer would form, or last at a process's temperature, isn't tested here.", "the_layer_alone_in_rev-vdW-DF2": {"copies_by_their_bonds": {"Co to 3 Co and 4 Si": 3}}, "known_errors": ["Against 9 binding energies of H, O and small molecules on Ru, Rh and Ir, derived from measurements, the mean absolute error was 0.33 eV (29% of the mean size) in rev-vdW-DF2, 0.49 (43%) in r²SCAN+rVV10, 0.33 (29%) in optB88-vdW and 0.29 (25%) in RPBE. In rev-vdW-DF2, all of them were too strong. RPBE's error is mostly that of NH₃ and two alkanes, which it binds too weakly or not at all. In rev-vdW-DF2, 7 differences between them of over 0.2 eV (0.61 on average) were 25% off, and 100% had the right sign. So rev-vdW-DF2 missed our pass mark (0.2 eV and 25%, with differences under 50% off and 85% right in sign). Trends between faces are barely tested. No measured case had a halogen, a precursor or a large ligand, or was on Mo or a compound.", "In all 26 whole reactions that were checked against tabulated enthalpies (of metal halides, carbonyls and RuO₄), all four methods put the way from the gaseous precursor to the film too far uphill, by a mean 1.6 to 1.9 eV a molecule (47% to 57% of the mean size). Their spread doesn't show this error, and how it's shared among the steps is unknown.", "That check is of clean faces. Among spectators only two values were checked, water's binding among O on Ru and CO's barrier to burning among O on Rh (with 0.44 of a layer, against the measured 0.5), and the mean absolute error was 0.18 eV (20% of the mean size) in rev-vdW-DF2, 0.33 (37%) in r²SCAN+rVV10, 0.18 (21%) in optB88-vdW and 0.27 (30%) in RPBE. These are too few for a pass.", "A lower arrangement may exist. A fragment that is no step's reactant has seldom had such a start.", "Of 161 random states and tops on covered faces, a search twice as long from another seed found one lower by over 0.1 eV for 29 (18%), by 1.12 eV at most, and only a higher one for 25. It found one for 1 of the 2 that had none.", "In 14 random cases with no spin in the narrower cells, VASP's r²SCAN+rVV10 gave the saddles' heights over their two ends within 0.008 eV of this program's on average (1.0% of their mean size), and 0.04 eV at worst."], "search": "The learned potential PET-MAD relaxed 112 starts, and then 96 changes to the lowest. The starts brought the free molecule down onto the layer, and as that could bond its centre to the surface, 72 more were docked. Another learned potential relaxed the lowest again, with more starts. DFT relaxed 4 of the proposed structures.", "reaction": "Co(CO)3(NO)(g) → Co(CO)3(NO)*", "its_energy_eV": {"covered": {"rev-vdW-DF2": -2.02, "r²SCAN+rVV10": -1.77, "optB88-vdW": -1.97, "RPBE": -0.65, "range": "1.37 eV, 85% of their mean size (0.25 eV without RPBE)", "signs": "agree"}, "clean": {"rev-vdW-DF2": -0.39, "r²SCAN+rVV10": -0.46, "optB88-vdW": -0.52, "RPBE": 0.21}}, "rise_from_the_clean_face_eV": {"rev-vdW-DF2": -1.63, "r²SCAN+rVV10": -1.31, "optB88-vdW": -1.45, "RPBE": -0.87, "range": "0.76 eV, 58% of their mean size (0.32 eV without RPBE)", "signs": "agree"}, "in_rev-vdW-DF2": {"bonded": "Co to 1 Co and 1 Si; C to 1 Co and 1 Si (×2); O to 1 Co (×2); N to 1 Co", "bonded_on_the_clean_face": "no bond to the slab", "bonds_to_the_slab_Å": {"Co1–Si(s)": [2.41], "Co1–Co(l)": [2.45], "C4–Co(l)": [2.01], "C4–Si(s)": [2.38], "O5–Co(l)": [2.14], "C6–Co(l)": [2.01], "C6–Si(s)": [2.38], "O7–Co(l)": [2.13], "N8–Co(l)": [1.79]}, "own_bonds_Å": {"Co1–C2": 1.78, "C2–O3": 1.15, "Co1–C4": 1.86, "C4–O5": 1.2, "Co1–C6": 1.86, "C6–O7": 1.2, "Co1–N8": 1.84, "N8–O9": 1.2}, "bader_charge_e": -0.89, "bader_charges_e": {"Co1": 0.6, "C2": 0.97, "O3": -1.09, "C4": 0.62, "O5": -1.07, "C6": 0.62, "O7": -1.07, "N8": -0.09, "O9": -0.39}, "work_function_eV": {"the_layer_alone": 4.92, "with_it": 5.48}, "wavenumbers_cm-1": "36 47 59 77 80 83 117 167 201 206 238 289 302 304 364 388 396 421 448 477 520 524 575 1592 1682 1698 2041", "moment_of_the_cell_μB": {"the_layer_alone": 2.09, "with_it": 0}, "structure_Å": "Co1 0.00 0.00 2.38; C2 0.00 -0.01 4.15; O3 0.00 -0.06 5.30; C4 -1.34 -1.25 2.06; O5 -2.10 -2.10 2.41; C6 1.34 -1.25 2.06; O7 2.11 -2.10 2.41; N8 -0.01 1.83 2.12; O9 -0.02 2.81 2.79; Si(s) 0.00 -0.86 0.13; Co(l) 0.00 1.41 0.38; Co(l) -1.97 -1.96 0.29; Co(l) 1.97 -1.96 0.29"}, "notes": ["Co(CO)3(NO)* is bound differently on the clean face (no bond to the slab), so the two faces' values are of unlike states."], "doubts": ["Some of these results are doubtful; see the notes after them."], "notes_on_the_results": {"doubts": ["In rev-vdW-DF2 1 of 4 starts of Co(CO)3(NO)* didn't stay as they were. The lowest of those became Co(CO)2(NO)* + CO*, 0.51 eV below the given state, which may be short-lived.", "On PET-MAD 16 of 112 starts of Co(CO)3(NO)* broke up, so it may split as it lands. Its state is only the lowest that stayed whole.", "The layer alone has a moment in r²SCAN+rVV10 that differs from rev-vdW-DF2's by over 2 μB, so that energy may include the slab's own magnetism."]}, "run_times": ["a search for a fragment's layers with the learned potential PET-MAD (134 atoms): 1,951 s on 16 vCPUs (AMD EPYC).", "anneals by molecular dynamics, and relaxations with a learned potential, and not DFT (111 atoms): 130 s on one shared H100.", "relaxations with a learned potential, and not DFT, 2 runs (111 to 120 atoms): 1 to 32 s each on one shared H100.", "rev-vdW-DF2 relaxation of a slab in our DFT code, 7 runs (111 to 120 atoms): 163 to 2,157 s each on 16 vCPUs (AMD EPYC, Intel Xeon).", "rev-vdW-DF2 single point on a slab in our DFT code, with a search for lower electronic states, 2 runs (111 atoms): 543 to 861 s each on 32 vCPUs (AMD EPYC, Intel Xeon).", "a search for a fragment's poses with the learned potential PET-MAD (120 atoms): 2,856 s on 16 vCPUs (Intel Xeon).", "r²SCAN+rVV10 single point on a slab in our DFT code, with a search for lower electronic states, 2 runs (111 to 120 atoms): 381 to 1,840 s each on 32 vCPUs (Intel Xeon).", "optB88-vdW single point on a slab in our DFT code, with a search for lower electronic states (111 atoms): 304 s on 32 vCPUs (Intel Xeon).", "RPBE single point on a slab in our DFT code, with a search for lower electronic states (111 atoms): 475 s on 32 vCPUs (Intel Xeon).", "rev-vdW-DF2 single point on a slab in our DFT code, with a search for lower electronic states, 2 runs (111 to 120 atoms): 362 to 945 s each on 16 vCPUs (AMD EPYC, Intel Xeon).", "rev-vdW-DF2 force constants of an adsorbate by finite differences in our DFT code, 2 runs (120 atoms): 576 to 931 s each on 16 vCPUs (AMD EPYC, Intel Xeon).", "r²SCAN+rVV10 single point on a slab in our DFT code, with a search for lower electronic states (120 atoms): 227 s on 16 vCPUs (AMD EPYC).", "optB88-vdW single point on a slab in our DFT code, with a search for lower electronic states (120 atoms): 126 s on 16 vCPUs (Intel Xeon).", "RPBE single point on a slab in our DFT code, with a search for lower electronic states (120 atoms): 58 s on 16 vCPUs (AMD EPYC)."]}